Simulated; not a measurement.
{"formula": "CaN2", "space_group": "C2/c", "property": "magnetic moments under pressure", "method": {"name": "r²SCAN, from cells of slightly less and more volume with the shape and atoms relaxed, at 0 K", "program": "dft", "known_error": "In our tests of r²SCAN on three strongly magnetic metals, the net moment's fall with pressure was within 12% of the measured one in two of them, but three times too small in YFe₂, and in 29 crystals whose d ln m/d ln V was 1 or more, another meta-GGA found no magnetic order in half, and typically differed by a factor of two in the rest."}, "caution": "The crystal's structure or ground state is in some doubt; see the notes after the results.", "structure": {"cell": {"a": 6.222, "b": 3.945, "c": 6.546, "beta": 105.05}, "sites": [["Ca", "4e", 0, 0.192, 0.25], ["N", "8f", 0.2027, 0.3707, 0.9448]], "relaxed_in": "r²SCAN", "starting_structure": "a calculated one from the Open Quantum Materials Database"}, "values": {"log_moment_slope_with_log_volume": 0.96, "hydrostatic_bulk_modulus_GPa": 76.5}, "measured": ["Measured on CaN2 (I4/mmm): bulk modulus 89 GPa (298 K, synchrotron powder XRD in a diamond-anvil cell)."], "ground_state": {"method": "r²SCAN", "program": "dft", "energy_above_hull_meV_per_atom": 0, "magnetic_order": "antiferromagnetic"}, "notes_on_the_results": {"notes": ["With 2% less and more volume (steps of 0.02 in ln V), and the shape and atoms relaxed, in the same magnetic order, the pressure changes by +1.60 and −1.46 GPa, which is a bulk modulus of 76.5 GPa. Each 1% of volume changes a by 0.35%, b by 0.32% and c by 0.34%, and the angles too.", "The integral of the spin density's size, which is 0.34 μB per atom, changes by −1.93% when squeezed and by +1.92% when stretched, so d ln m/d ln V is 0.96.", "The remaining notes are on the crystal's structure and ground state.", "Only some starts reach its moments, and DFT often gives such a metal moments that the real one lacks, so this one's may not be real.", "In its magnetic order, a distortion shifts atoms by up to 0.02 Å, which is averaged out in the structure that is given."]}, "run_times": {"this_property": ["r²SCAN relaxation in a fixed cell, 9 runs (12 atoms, 616 k-points, spin-polarised): from 21 s (2 steps) to 86 s (4 steps) on 16 vCPUs, summing to 6.5 min."]}}